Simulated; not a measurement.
{"formula": "MgSnSe2", "space_group": "R-3m", "property": "elastic stiffness", "method": {"name": "r²SCAN, from the stresses under strains of about 1% with the atoms relaxed, at 0 K", "program": "dft", "known_error": "In our tests of r²SCAN on semiconductors and insulators without moments, the bulk modulus was typically 6% from the measured one (167 crystals), and the shear modulus 4%, mostly too high (57)."}, "notes": ["The constants are the independent ones, in Voigt's notation, with x along a and y in the plane of a and b.", "The first three moduli are a polycrystal's, as Hill's means of Reuss's and Voigt's bounds, and they give the sound speeds and the Debye temperature. The hydrostatic bulk modulus is a single crystal's, in the limit of zero pressure. The minimum conductivity is Cahill's estimate of what vibrations alone would carry in the same solid fully disordered, at high temperature, and isn't the crystal's.", "An elastically stable crystal can still have unstable vibrations.", "The values leave out spin–orbit coupling."], "structure": {"cell": {"a": 4.072, "c": 20.226}, "sites": [["Mg", "3a", 0, 0, 0], ["Sn", "3b", 0, 0, 0.5], ["Se", "6c", 0, 0, 0.2594]], "relaxed_in": "r²SCAN", "starting_structure": "a calculated one from the Alexandria database"}, "values": {"bulk_modulus_GPa": 59.2, "shear_modulus_GPa": 31.5, "young_modulus_GPa": 80.2, "poisson_ratio": 0.27, "elastically_stable": true, "elastic_constants_GPa": {"C11": 96.3, "C12": 37.4, "C13": 42.1, "C33": 97.1, "C44": 38.4, "C14": 7.6}, "density_g_per_cm3": 5.16, "hydrostatic_bulk_modulus_GPa": 59.2, "bulk_modulus_bounds_GPa": [59.2, 59.2], "shear_modulus_bounds_GPa": [30.4, 32.5], "universal_anisotropy_index": 0.33, "bulk_over_shear_modulus": 1.88, "young_moduli_along_x_y_z_GPa": [71.0, 71.0, 70.6], "linear_compressibilities_along_x_y_z_per_TPa": [5.83, 5.83, 5.25], "longitudinal_sound_speed_km_per_s": 4.43, "transverse_sound_speed_km_per_s": 2.47, "mean_sound_speed_km_per_s": 2.75, "debye_temperature_K": 283, "minimum_lattice_thermal_conductivity_W_per_m_K": 0.62}, "ground_state": {"method": "r²SCAN", "program": "dft", "energy_above_hull_meV_per_atom": 89, "magnetic_order": "none"}, "notes_on_the_results": {"notes": ["The remaining notes are on the crystal's structure and ground state.", "At its size, the gap in r²SCAN is typically 20 to 40% too narrow, by our tests, and can be under half the real one."]}, "run_times": {"this_property": ["r²SCAN relaxation in a fixed cell for the elastic constants, 4 runs (4 atoms, 500 k-points): from 6 s to 11 s (both of those: 3 steps) on 16 vCPUs (AMD EPYC), summing to 31 s."]}}